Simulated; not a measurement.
{"film": "amorphous In–Sn–Zn oxide (In:Sn:Zn = 4:1:1)", "defect": "one added H", "series": "Added H atoms in amorphous In–Sn–Zn oxide (In:Sn:Zn = 4:1:1), from site to site", "method": "Plane-wave PAW DFT in our DFT code, at the one k-point (¼, ¼, ¼) and at the film's own fixed lattice. r²SCAN found the structures, with the middle of a smooth cutoff at 330 eV in the searches and then at 540 eV. HSE06, DD-PBE0 and HISS are single points at those structures, at 510 eV. DD-PBE0 has 1/ε∞ = 0.248 of exact exchange, by the film's calculated ε∞, and HISS is a double range-separated hybrid. An even number of electrons was relaxed without spin, and then tested for a lower magnetic state in r²SCAN, but in the hybrids only at saddles with a narrow gap. \"HSE06, relaxed\" is no single point, but has each structure converged again in HSE06. At each charge DFT relaxed starting structures about the site, and for a full shell that stayed there a learned potential proposed more. The lowest form at the site was taken, which needn't be the lowest in the cell. Where hops were searched, it then settled, step by step, into any lower minimum that it reaches with its electrons kept, either over less than 0.2 eV or, if that minimum is no hop away, by a way no higher than its lowest hop. Values are for the settled form unless they say otherwise. H was searched throughout one sphere, of radius 3.5 Å about an O, so its forms lie at different places. At +1 it's a hydroxyl. At −1 it was searched as H⁻ on metal, and separately as a hydroxyl beside two electrons that metals trap within 4.2 Å of the H, and a level takes the lower of those in each method unless it says otherwise. That second search mostly began by drawing two metals together as the O between them made way, or by making room for a lone pair on any Sn, Sb or Ge. It had no learned potential, hops or settling, so how fast its form arises is unknown, and charge 0 wasn't started from it. A formation energy has the Fermi level at the conduction edge, counts O from ½O₂ and H from ½H₂ at rest, and has Kumagai and Oba's correction for a charge's images. A level (q/q′) is the Fermi level at which those charges tie. Levels are counted from the same method's conduction edge in the perfect cell, with its atoms at rest, so a negative one is in the gap and a positive one in the band. That edge is at Γ, from a 2×2×2 mesh. Electrons that spread over more than a quarter of the atoms are the band's, and give no value. Atoms' shares and charges, lengths and harmonic wavenumbers are r²SCAN's. A free energy adds the ideal gas and three modes for each atom that comes or goes, and no other change in the film's vibrations or edges. To see whether the glass itself had relaxed, each full shell's form was undone, with any missing O put back in the best of up to 25 holes. A form one hop away wasn't, and may include such a gain. It's the end of one of the lowest few hops, and others may end lower. A metal counts as bonded to O and to H within 2.65 and 2.45 Å for In, 2.6 and 2.35 Å for Sn and 2.5 and 2.25 Å for Zn. A bond to O is broken or made if it passes that by 0.15 Å on both sides. Coordinates are in Å from the O, the vacant site, the H or the middle of two H.", "film's_making": "The film is modelled by 6 cubic and periodic cells of 150 atoms, with no surface and no hydrogen of their own. They're fully oxidised (In at +3, Sn at +4, Zn at +2), so no cation dopes them, and they have no carriers. A learned potential cooled each from a melt, at 30 K/ps from 1,900 to 700 K, at no pressure. Its cations began mixed at random, and cells so small can't show whether they would separate. r²SCAN relaxed the cells to zero pressure, though a cube keeps a shear stress, mostly of 1 to 2 GPa, and aged them: it put a vacancy (neutral, and +2) or a proton at each O, or a hydride beside each metal atom, relaxed, undid that and relaxed again, and kept forms that were over 0.04 eV lower with no O–O or metal–metal bond. A wider search can still find lower ones. A sputtered or ALD film isn't made so, and its structure may differ.", "known_errors": "A random sample of defects was repeated, across some tens of amorphous oxides of In or Sn with various other cations. At the same structures, 34 r²SCAN levels differed in VASP by 0.03 eV, and 70 formation energies by 0.05 (root mean squares; 2 and 4% of the gap). From each method's conduction edge, 136 levels lay on average 0.53 eV higher in r²SCAN than in the RPA with G₀W₀'s edge, and 0.38 higher in HSE06 (20 and 14% of G₀W₀'s gap). DD-PBE0's and HISS's differed from the RPA's by 2 and 4% of it (root mean squares), though their gaps are 19 and 23% wider. None of those was a one-electron level, or that of a hydroxyl's own search. At 16 sites in ten oxides with other cations than In, Ga and Zn, about 50% more starts were added to r²SCAN's search for a hydroxyl at −1. Fourteen kept their energy within 0.05 eV. One came out 0.09 eV higher, and one 0.74 lower, which lowers its level by about a third of r²SCAN's gap. The following tests are of the same methods in amorphous In–Ga–Zn oxides. At 34 sites r²SCAN's search was repeated with twice the effort and another seed. Of their 60 forms, 49 kept their energy within 0.05 eV. Seven came out lower, by up to 0.4 eV (about 30% of r²SCAN's gap), and four higher, by up to 0.75. Forms in five compositions were relaxed again in cells eight times as large, in r²SCAN at the lower cutoff and with no new search. Some bare vacancies then gave their electrons to the band, and fell by 0.4 to 1.5 eV (30% of r²SCAN's gap or more), so the small cell can hold forms that a film wouldn't. They were all three neutral ones whose filled level lay within 0.3 eV of the conduction edge, three of 13 from there to 0.7, and seven of nine at +1 within 0.6, but none of 13 deeper forms. With electrons kept at the defect, 39 levels moved by 0.05 eV (root mean square; 4% of that gap), and 81 formation energies by 0.06, but 20 others, in which more than five atoms move over 0.5 Å, by 0.18 (15%). Those tests were made before the hydroxyl was searched at −1. With about twice the starts its energy stayed within 0.05 eV at 17 of 24 sites, fell at six, by up to 0.3 eV (about 25% of r²SCAN's gap), and rose at one, by 0.4. A site then also starts from the whole cell's other minima, which lowered about one in eight, by a median of 0.3 eV and up to 1.2. Others may be missed by as much. In cells eight times as large, 20 forms with two electrons trapped beside one H were relaxed again too. Five of the nine whose filled level lay over r²SCAN's conduction edge or within 0.3 eV of it gave them to the band, but none of 11 deeper ones. With their electrons kept, their levels moved by 0.05 eV (root mean square; 3% of r²SCAN's gap). With the hydroxyl, 13 r²SCAN levels differed in VASP by 0.02 eV (2% of the gap), and 11 lay on average 0.57 eV over the RPA's, HSE06's 0.36 over, DD-PBE0's 0.04 under and HISS's 0.06 over (19, 12, 1 and 2% of G₀W₀'s gap). The correction for images puts its whole charge at the H, which by a model of two point charges lowers its level by about 0.02 eV.", "lab_check": "Nothing that this method gives for defects in this film has been checked against measurements. Against six measured amorphous oxides with Sn or Mg, HSE06's gaps were on average 31% too narrow, and HISS's and DD-PBE0's 12 and 15% off (root mean squares). What follows is of the same method in oxides of In, Ga and Zn alone. We found no measured thermodynamic level or formation energy of this defect in an amorphous film, so those and their trends with composition are unchecked. r²SCAN and HSE06 make H a shallow donor in crystalline ZnO, In₂O₃ and β-Ga₂O₃, as H or muonium is observed to be, while DD-PBE0 and HISS put its (+1/−1) level 0.3 eV under β-Ga₂O₃'s conduction edge. In dense amorphous InGaZnO₄ each method makes the lowest H⁺ stabler than the lowest H⁻ up to the conduction edge, in all eight cells, and in HSE06 no neutral atom was stable at any of 58 sites, as measured carriers and muons imply. A hydroxyl beside two trapped electrons, which was searched after that check, is stabler than the cell's lowest H⁺ at the edge in one of them in DD-PBE0 and HISS, and in none in r²SCAN or HSE06. With no bar set, H⁻'s filled level there (at the 50 or so sites where it stood out from the valence band) was on average 27% shallower in HSE06 than a measured state that grows with H but may be OH's, and 3 to 6% deeper in HISS and DD-PBE0. Five of hydrogen's harmonic wavenumbers in crystalline ZnO and In₂O₃ were 5.3% from measured ones in r²SCAN (root mean square, with the stretches' anharmonicity taken out), which just misses our bar of 5%. HSE06's gap of amorphous InGaZnO₄ is 21% under measured ones, and DD-PBE0's and HISS's are 8 to 9% over.", "cell": {"atoms": "In40 Sn10 Zn10 O90", "side_Å": 12.62, "film's_density_g/cm³": 6.72}, "site": "cell 5, site 71, an O that was chosen at random, apart from its cell's others", "cell's_gap_eV": {"r²SCAN": 1.11, "HSE06": 2.09, "DD-PBE0": 2.77, "HISS": 3.01, "HSE06, relaxed": 2.17}, "calculated_static_permittivity_in_the_correction": 15.4, "charges": [{"charge": "+1", "starting_structures": "54, of which 5 went to another place or bonding", "hydrogen_is": "a hydroxyl", "hydrogen": [{"nearest_O_Å": 1.017, "next_O_Å": 1.58, "between_those_O_Å": 2.58, "nearest_O's_metals": "Zn at 2.04 Å (4 O), In at 2.21 Å (5 O), In at 2.30 Å (6 O)", "Bader_charge_e": 0.62}], "from_the_chosen_site_Å": 2.75, "film's_change": {"furthest_move": "O by 0.94 Å", "move_over_0.5_Å": "3 O and 1 Zn", "bonds_broken": "1 In–O and 1 Zn–O", "bonds_made": "1 In–O and 1 Zn–O"}, "atoms_within_3.5_Å_xyz": "H 0.00 0.00 0.00; O 0.20 0.01 -1.00; O -0.57 0.21 1.46; Zn -1.31 1.34 -1.33; In 2.40 0.01 -0.92; O -2.53 -0.31 -0.68; In -1.16 -1.57 -1.97; O 2.24 -1.69 0.20; Zn 0.74 -2.87 0.25; In -2.60 -0.74 1.42; O -0.87 2.94 -0.29; In -1.22 2.24 1.86; In 0.26 -0.83 3.06; O 2.54 1.98 -0.34; O -1.02 -3.08 -0.55", "H's_wavenumbers_cm⁻¹": [2730, 1259, 1112], "formation_energy_eV": {"r²SCAN": -1.83, "HSE06": -1.71, "DD-PBE0": -1.42, "HISS": -1.41, "HSE06, relaxed": -1.67}, "of_which_the_images'_correction_in_r²SCAN_eV": 0.07}, {"charge": "0", "searched_without": "any start from the hydroxyl beside trapped electrons, which with one electron may be a form too, and the lowest", "starting_structures": "2, of which 2 gave electrons to the conduction band", "no_form": "r²SCAN found none here, and the hybrids weren't tried."}, {"charge": "−1", "searched_as": "H⁻ on metal", "starting_structures": "45, of which 2 went to another place or bonding and 16 gave electrons to the conduction band", "hydrogen_is": "H on metal", "hydrogen": [{"nearest_O_Å": 2.678, "its_metals": "Zn at 1.64 Å (3 O), In at 1.95 Å (5 O)", "Bader_charge_e": -0.47}], "from_the_chosen_site_Å": 2.88, "film's_change": {"furthest_move": "O by 1.54 Å", "move_over_0.5_Å": "7 O and 4 In", "bonds_broken": "4 In–O and 1 Zn–O", "bonds_made": "6 In–O"}, "atoms_within_3.5_Å_xyz": "H 0.00 0.00 0.00; Zn 1.36 -0.77 0.49; In -0.49 0.38 -1.85; In -1.86 1.40 1.32; O -1.84 1.79 -0.77; O -2.24 -0.92 1.21; O -1.29 -1.54 -1.81; O 0.90 -0.87 2.41; O 0.11 2.36 1.43; O 0.96 -2.58 -0.36; In -1.38 -2.51 0.02; O 0.89 2.01 -1.84; O 3.01 0.11 0.03; O 1.12 -0.62 -2.89; In 0.93 1.26 3.03", "H's_wavenumbers_cm⁻¹": [1637, 946, 621], "highest_filled_Kohn–Sham_level_with_over_8%_on_H,_where_near_or_over_the_valence_edge_eV": {"r²SCAN": -0.74, "HSE06": -1.59, "DD-PBE0": -2.25, "HISS": -2.39, "HSE06, relaxed": -1.67}, "formation_energy_eV": {"r²SCAN": 1.3, "HSE06": 1.32, "DD-PBE0": 1.02, "HISS": 1.01, "HSE06, relaxed": 1.27}, "of_which_the_images'_correction_in_r²SCAN_eV": 0.07}, {"charge": "−1", "searched_as": "a hydroxyl beside two trapped electrons", "starting_structures": "108, of which 86 gave electrons to the conduction band and 4 trapped their charge elsewhere in the film", "hydrogen_is": "a hydroxyl", "hydrogen": [{"nearest_O_Å": 0.965, "next_O_Å": 2.7, "between_those_O_Å": 3.01, "nearest_O's_metals": "In at 2.25 Å (5 O), In at 2.32 Å (6 O), In at 2.34 Å (5 O)", "Bader_charge_e": 0.56}], "trapped_electrons": {"of_the_highest_filled_level": "In with 4 O has 21% (and gains 0.64 e), In with 5 O has 12% (and gains 0.32 e)", "closest_of_those_metals": "In–In at 3.03 Å, against 3.75 in the perfect film"}, "from_the_chosen_site_Å": 2.83, "film's_change": {"furthest_move": "O by 1.98 Å", "move_over_0.5_Å": "13 O, 2 Zn and 7 In", "bonds_broken": "7 In–O and 1 Zn–O", "bonds_made": "7 In–O, 1 Sn–O and 2 Zn–O"}, "atoms_within_3.5_Å_xyz": "H 0.00 0.00 0.00; O -0.52 0.00 0.81; O -0.87 2.33 -1.07; In -1.31 2.19 1.00; O 0.15 -0.32 -2.75; In 2.11 -0.17 -1.86; In -2.68 -0.82 0.54; Zn -1.28 1.02 -2.38; In 0.09 -0.93 2.76; O -2.52 -0.42 -1.55; O 3.00 0.30 0.86; O 2.19 -2.01 -1.02; Zn 1.14 -2.93 0.27; O 0.70 2.85 1.28; O 2.41 1.83 -1.49; O 0.16 -2.84 1.93; In 1.05 3.20 -0.80", "H's_wavenumbers_cm⁻¹": [3754, 665, 593], "trapped_electrons'_Kohn–Sham_level_eV": {"r²SCAN": 0.17, "HSE06": -0.21, "DD-PBE0": -0.82, "HISS": -0.57, "HSE06, relaxed": -0.54}, "formation_energy_eV": {"r²SCAN": 0.64, "HSE06": 0.62, "DD-PBE0": 0.33, "HISS": 0.4, "HSE06, relaxed": 0.55}, "of_which_the_images'_correction_in_r²SCAN_eV": 0.08, "relaxed_at_+1,_in_r²SCAN_at_the_lower_cutoff": {"over_the_form_given_at_+1_eV": 1.43, "film's_furthest_atom_from_its_first_place_Å": 1.8}}], "level_(+1/−1)_from_the_conduction_edge_eV": {"r²SCAN": 1.23, "HSE06": 1.16, "DD-PBE0": 0.87, "HISS": 0.9, "HSE06, relaxed": 1.11}, "that_level_with_each_form_at_−1_eV": {"searched as H⁻ on metal": {"r²SCAN": 1.56, "HSE06": 1.52, "DD-PBE0": 1.22, "HISS": 1.21, "HSE06, relaxed": 1.47}, "searched as a hydroxyl beside two trapped electrons": {"r²SCAN": 1.23, "HSE06": 1.16, "DD-PBE0": 0.87, "HISS": 0.9, "HSE06, relaxed": 1.11}}, "stable_charge_at_the_conduction_edge,_before_any_hop": {"r²SCAN": "+1", "HSE06": "+1", "DD-PBE0": "+1", "HISS": "+1", "HSE06, relaxed": "+1"}, "those_methods_agree_on_it": true, "notes": ["At charge +1, the film doesn't go back once the defect is undone, but in r²SCAN stays 0.29 eV over where it began.", "In the first form at −1, the film doesn't go back once the defect is undone, but in r²SCAN stays 0.23 eV over where it began.", "In the second form at −1, in r²SCAN and HSE06, the highest filled level lies over the conduction edge or within 0.3 eV of it, so in a larger cell the band may take its electrons.", "In the second form at −1, the film doesn't go back once the defect is undone, but in r²SCAN stays 1.06 eV over where it began."], "note_on_the_runs": "A run of rough relaxations has up to four, with the time of all and the steps of the longest.", "run_times": ["rough r²SCAN relaxations of a search, in our DFT code, 64 runs (150 to 151 atoms): 57 to 1,283 s each on 4 vCPUs (AMD EPYC, AMD EPYC 9755, Intel Xeon).", "relaxations with a learned potential, and not DFT, 2 runs (151 atoms): 6 to 12 s each on one shared H100.", "r²SCAN relaxation and single point, in our DFT code, 7 runs (150 to 151 atoms): 118 to 508 s each on 8 vCPUs (AMD EPYC, Intel Xeon).", "single points in HSE06, DD-PBE0, HISS, with the search for lower states, in our DFT code, 4 runs (150 to 151 atoms): 35 to 89 s each on one H100.", "HSE06 relaxation and single point, in our DFT code, 4 runs (150 to 151 atoms): 20 to 32 s each on one H100.", "r²SCAN force constants by finite differences, in our DFT code, 3 runs (151 atoms): 297 to 497 s each on 8 vCPUs (AMD EPYC, Intel Xeon).", "the molecule H₂ in each method, in our DFT code (2 atoms): 56 s on one H200.", "single points in r²SCAN, HSE06, DD-PBE0, HISS, with the search for lower states, in our DFT code (150 atoms): 2,182 s on 32 vCPUs (AMD EPYC).", "single points in HSE06, with the search for lower states, in our DFT code (150 atoms): 34 s on one H100."]}